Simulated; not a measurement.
{"formula": "Cr", "space_group": "Im-3m", "property": "a calculation that gave no result", "of": {"calculation": "a search for hops in a learned potential", "settings": {"ion": "Cr", "by": "interstitial"}}, "method": {"name": "a search for hops in a learned potential, for the crystal as relaxed in r²SCAN", "program": "UPET 0.3.1, and the DFT code"}, "notes": ["The remaining notes are on the crystal's structure and ground state.", "r²SCAN can give a metal moments that are too large, or that the real one lacks, and can choose the wrong order.", "r²SCAN's large moments on Cr made several metals' volumes over 5% too large in our tests."], "caution": "The crystal's structure or ground state is in some doubt; see the notes after the results.", "structure": {"cell": {"a": 2.961}, "sites": [["Cr", "2a", 0, 0, 0]], "relaxed_in": "r²SCAN", "starting_structure": "a measured one from the Crystallography Open Database"}, "ground_state": {"method": "r²SCAN", "program": "dft", "energy_above_hull_meV_per_atom": 0, "magnetic_order": "antiferromagnetic"}, "notes_on_the_results": {"notes": ["No barrier is given for interstitial Cr, since the search in the learned potential failed to reach the saddle of a hop that may decide the barrier. So DFT had no sound path to calculate. The search ran in the learned potential PET-OMat, in a supercell of 54 atoms that repeats every 8.9 Å, with the crystal's lattice held. The interstitial is a pair of Cr atoms 1.99 Å apart that share one Cr site. Halfway along, and roughly relaxed by the potential in the smaller cell, one hop whose saddle wasn't reached lies at 0.06 eV. The search broke down there, so that is no result. Every barrier, place, length and energy here, but the perfect crystal's, comes from structures that the learned potential relaxed and DFT didn't. Fixed settings of the search for hops, unless a run says otherwise: BFGS relaxes the defect's forms to 0.015 eV/Å or for 150 steps, whichever comes first. A band starts with 5 to 9 images between its ends, and has springs of 1 eV/Å² and the improved tangent. FIRE moves it to 0.3 eV/Å or for 25 steps, and then, with its top image climbing and looser limits for the others, to 0.04 eV/Å or for 80 steps. A band that passes a resting place is split there. A top image that hasn't settled is then moved on its own, by BFGS. A hop is given up if its ends relax to other places, if over 0.12 eV/Å is left on its top image, or if an atom jumps over 2.2 Å between images. In a larger cell BFGS relaxes each form and saddle to 0.01 eV/Å or for 110 steps, with a saddle kept from moving along its band. Any band still running 120 minutes into the search is stopped, and so is any relaxation at 180 minutes. Within one search, any second potential only recalculates the energies, with no atom moved, and its figures aren't given here.", "The remaining notes are on the crystal's structure and ground state.", "Its volume ends 8% larger than in the measured structure from which it began, which is beyond the usual error.", "Learned potentials relaxed some other structures of this formula and put them higher, and DFT didn't calculate them, so one may still be lower."]}, "run_times": {"this_calculation": ["The learned potential PET-OMat, relaxations and nudged elastic bands for an interstitial's hops (55 atoms, minima and saddles relaxed again with 217 atoms): 2.4 min on 16 vCPUs (AMD EPYC)."]}}